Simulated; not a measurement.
{"defect": "interstitial H", "place": "2.3 Å into the Ge from interface 2, the lower (001) face of Ge under HfO₂", "stack": "HfO₂ on Ge(001)", "series": ["interstitial H in a stack of HfO₂ on Ge(001), by its depth at interface 2, the lower (001) face of Ge under HfO₂"], "model": "The clean cell has 215 atoms and is 11.4 × 11.4 Å in the plane. It repeats 15 Å of Ge and 13 Å of amorphous HfO₂, with no vacuum. The cell is a periodic stack of 15 Å of Ge(001), at its own r²SCAN lattice in the plane, and 13 Å of amorphous HfO₂, of about 10.0 g/cm³. The channel's two faces have 24 Ge–O and 4 Ge–H bonds, and 2 Ge–Ge between their own atoms. The film has just enough oxygen to close every shell. The learned potentials NEP89 and PET-MAD melted the film and cooled it over about 160 ps, with restraints that kept the faces' chosen bonds, the layers and a small dipole, and kept it from crystallising. It was chosen from several such quenches for a clean gap and a weak field in the channel, in r²SCAN. r²SCAN made and undid 12 defects in it, to let it settle, and relaxed its atoms and its period. A real interface has many local structures, and this is only one model.", "method": "Plane-wave PAW DFT in our DFT code, with waves that fade out about a cutoff of 510 eV and end at 561, the one k-point (¼, ¼, ¼) and 0.01 eV of Gaussian smearing. The meta-GGA r²SCAN and the screened hybrid HSE06 each relaxed all the atoms, at a fixed lattice. The learned potential PET-MAD, which knows no charge, relaxed 62 starts near this site and proposed 23 forms. Rough neutral single points, and then the relaxed states' orbitals, suggested which charges could be stable with the Fermi level between about -1.6 and 2.5 eV on HSE06's scale below. No charge past ±4 was tried, nor past ±2 in a cell that differs from the clean one only by an O atom or an added H. r²SCAN relaxed the likeliest forms, and some that were built by rule, with the charge +1, 0 or −1. In each charge that it held, it also relaxed any new form among the lowest two that another learned potential found from those forms and 32 or more distortions. That search had two rounds, whose starts and forms are counted together, repeats included. The second had more and other distortions, and handed up to twice as many forms to r²SCAN. HSE06 relaxed the lowest of them and further starts, with the charge +1, 0 or −1. Each charge's lowest state was then solved again, in every functional, with a free spin and a search for lower electronic states. A charge counts only if it stays at the defect. Its periodic images are removed by this study's own solution of Komsa and Pasquarello's model, with a Gaussian charge and a fitted dipole between layers of calculated permittivity, lined up at the far atoms. As a check, HSE06 relaxed each state again in a cell of twice the area, without that search. A layer's band edges are calculated apart, in the same functional on a k-mesh, and lined up by the potential at its inner atoms. They are the bulk material's, and lack a thin layer's confinement, though a monolayer's are those of the lone sheet. A crystal's have r²SCAN's shift from spin–orbit coupling, which nothing else has, and a glass's lie in the tails of its bands. No energy has vibrations or temperature.", "known_errors": "Against 10 measured levels of dangling bonds at Si and SiC under SiO₂, HSE06 was 0.58 eV off on average (28% of the gap). That failed our check, as it did no better between like cases than predicting no change. On Si its +1/0 levels were on average 0.31 eV too low (28%), and its 0/−1 levels 0.13 eV too high (12%). On SiC those of a C adatom over a second-layer C, which may not be the measured centre, were 2.01 eV too high (62%). Against 46 measured levels of main-group defects in bulk crystals, placed in the middle of such stacks' channels, HSE06 gave a value for 43, and was 0.13 eV off on average (7% of the gap). That missed our marks, but beat predicting no change between like cases. Against 24 measured levels of transition metals placed likewise, HSE06 was 0.18 eV off on average (13% of the gap). That passed our check. Against 9 measured levels in insulators, which are less surely assigned, HSE06 gave a value for 7, and was 0.54 eV off on average (8% of the insulator's calculated gap), mostly too low. That missed our marks, but beat predicting no change between like cases. Against 36 measured valence offsets at insulators, HSE06 was 0.73 eV off on average (36% of their size), mostly too low. That missed our marks, but beat predicting no change between like cases. HSE06's isotropic hyperfine couplings were a median of 22% from 9 measured ones. That missed our marks, but beat predicting no change between like cases. This stack's HSE06 barrier for holes from Ge into amorphous HfO₂, as a mean over its interfaces, is 0.86 eV (32%) under the median of 6 laboratories' measurements, which span 0.6 eV. This stack's HSE06 barrier for electrons from Ge into amorphous HfO₂, as a mean over its interfaces, is 1.05 eV (53%) over the median of 3 laboratories' measurements. A 4×4 k-mesh moved r²SCAN's formation energies of seven defects by up to 0.03 eV (about 1%) in a stack on Si that is 12 Å wide, and a Si vacancy's by 0.18 eV (about 5%) in one of 11 Å. The search for forms had one round unless the method says two, and it can miss a lower one, above all in a glass. After one round, a harder search put some charge over 0.1 eV lower in r²SCAN in 18 of 70 random defects, by 0.55 eV on average (19% of those formation energies) and up to 1.3. After two, a third round did so in 8 of 50 others, by 0.47 eV on average (23% of those formation energies) and up to 1.0. A state with fewer than two unpaired electrons had our DFT code's light search for lower electronic states, and its standard one lowered none of 180 such states. In 139 defects, VASP's r²SCAN levels on the same structures differed by 0.02 eV on average (0.8% of the first layer's HSE06 gap).", "notes": ["In charge −1 it lies 1.1 Å into the Ge from interface 2, the lower (001) face of Ge under HfO₂.", "At a level outside the gap of Ge, one of the two charges would in time give its carrier to those bands. It stays at the defect here, since this thin cell's gap is wider or its own atoms hold it.", "In the cell of twice the area, the stack rearranged far from the defect in charge −1, so that gives no check."], "conventions": "Edges, levels and orbitals count from each functional's own valence edge of Ge, where that layer comes nearest to the defect. A formation energy has the Fermi level there, and exchanges atoms with H₂ molecules. Atoms keep their numbers in the clean stack. The near atoms' places count from the defect's centre, with z across the layers. Each is at its periodic image nearest that, so a bond may cross the cell's edge. An IAO charge is an atom's charge in our DFT code's intrinsic atomic orbitals. A distortion includes any shift of whole layers against each other, which so small a cell can exaggerate.", "band_edges_eV": {"HSE06": {"Ge": {"valence": 0.0, "conduction": 0.67}, "amorphous HfO₂": {"valence": -1.82, "conduction": 3.74}}, "HISS": {"Ge": {"valence": 0.0, "conduction": 0.93}, "amorphous HfO₂": {"valence": -2.13, "conduction": 4.23}}, "TASK": {"Ge": {"valence": 0.0, "conduction": 0.73}, "amorphous HfO₂": {"valence": -1.39, "conduction": 3.93}}, "r²SCAN": {"Ge": {"valence": 0.0, "conduction": 0.26}, "amorphous HfO₂": {"valence": -1.28, "conduction": 3.16}}, "G₀W₀ from HSE06, in the bulk crystal, on HSE06's scale, with no like correction to the defect's levels": {"known_error": "G₀W₀'s edges aren't shown to be better than the hybrids'.", "Ge": {"valence": -0.51, "conduction": 0.27}}}, "lowest held charges as the Fermi level rises through the gap of Ge": {"HSE06": ["−1"], "HISS": ["−1"], "TASK": ["−1"], "r²SCAN": ["−1"]}, "charge_transition_levels": [{"charges": "+1/0", "eV": {"HSE06": 0.42, "HISS": 0.58, "TASK": 0.36, "r²SCAN": 0.2}, "against Ge": {"in the gap": ["HSE06", "HISS", "TASK", "r²SCAN"]}, "in_HSE06": {"both_charges_can_be_the_lowest": false, "that without the shift of the whole Ge against the rest": 2.8, "from the edges of Ge, eV": {"over_valence": 0.42, "under_conduction": 0.24}, "from the edges of amorphous HfO₂, eV": {"over_valence": 2.24, "under_conduction": 3.31}, "at the fixed atoms of charge +1": {"vertical_level_eV": 0.59, "relaxation_energy_eV": 0.17}, "at the fixed atoms of charge 0": {"vertical_level_eV": 0.25, "relaxation_energy_eV": 0.18}, "eV in a cell of twice the area": 0.51}}, {"charges": "+1/−1", "eV": {"HSE06": -0.26, "HISS": -0.08, "TASK": -0.57, "r²SCAN": -0.4}, "against Ge": {"under the valence edge": ["HSE06", "HISS", "TASK", "r²SCAN"]}, "in_HSE06": {"both_charges_can_be_the_lowest": true, "note": "The two charges differ in their bonds, so the distortion and any relaxation energy include that rebonding, which may have a barrier.", "from the edges of Ge, eV": {"over_valence": -0.26, "under_conduction": 0.92}, "from the edges of amorphous HfO₂, eV": {"over_valence": 1.56, "under_conduction": 3.99}}}, {"charges": "0/−1", "eV": {"HSE06": -0.93, "HISS": -0.75, "TASK": -1.49, "r²SCAN": -0.99}, "against Ge": {"under the valence edge": ["HSE06", "HISS", "TASK", "r²SCAN"]}, "in_HSE06": {"both_charges_can_be_the_lowest": false, "note": "The two charges differ in their bonds, so the distortion and any relaxation energy include that rebonding, which may have a barrier.", "from the edges of Ge, eV": {"over_valence": -0.93, "under_conduction": 1.6}, "from the edges of amorphous HfO₂, eV": {"over_valence": 0.88, "under_conduction": 4.67}}}], "U = E(q+1) + E(q−1) − 2E(q), in eV, by q": {"0": {"HSE06": -1.36, "HISS": -1.33, "TASK": -1.86, "r²SCAN": -1.2}}, "charge_states": [{"charge": "+1", "formation_energy_eV": {"HSE06": 1.13, "HISS": 0.97, "r²SCAN": 1.24}, "in_HSE06": {"net_spin_moment_mu_B": 0, "atoms": [{"atom": "H216", "bonds_angstrom": {"Ge15": 1.642, "Ge21": 1.76}, "bond_angles_degrees": [154.2], "iao_charge": -0.09}, {"atom": "Ge15", "bonds_angstrom": {"H216": 1.642, "Ge24": 2.469, "Ge7": 2.496, "Ge6": 2.5}, "bond_angles_degrees": [96.8, 103.2, 104.3, 106.6, 108.2, 134.7], "iao_charge": 0.06, "iao_charge_in_the_clean_stack": -0.1}, {"atom": "Ge21", "bonds_angstrom": {"H216": 1.76, "Ge10": 2.419, "Ge29": 2.444, "Ge28": 2.457}, "bond_angles_degrees": [93.9, 99.6, 113.9, 114.7, 115.1, 116.3], "iao_charge": 0.18, "iao_charge_in_the_clean_stack": 0.01}], "new_bonds_angstrom": {"Ge15–H216": 1.64, "Ge21–H216": 1.76}, "broken_bonds_angstrom": {"Ge15–Ge21": 3.32}, "largest_move_of_a_host_atom_angstrom": {"within 5 Å": 0.44, "beyond": 0.08}, "localised_orbitals": [{"eV": 0.56, "spin": "both", "filling": 0.0, "share_on_the_near_atoms": 0.6, "largest_shares": {"Ge21": 0.19, "Ge15": 0.15, "H216": 0.11, "Ge19": 0.03}}], "included_correction_for_periodic_images_eV": 0.05, "near_atoms_angstrom": {"H216": [-0.12, -0.03, -0.07], "Ge15": [1.08, -0.87, -0.81], "Ge21": [-0.78, 1.01, 1.18], "Ge10": [-2.09, 2.33, -0.37], "Ge6": [2.57, 0.93, -1.69], "Ge7": [-0.38, -2.61, -1.86], "Ge24": [2.29, -2.09, 0.96], "Ge28": [-2.07, -0.65, 2.45], "Ge29": [0.91, 2.21, 2.46], "O104": [-2.73, -0.1, -2.85], "Ge2": [-3.54, 0.9, -1.71], "Ge12": [-2.02, -3.57, -0.33], "Ge20": [-3.48, -2.04, 0.95], "O109": [-0.93, -2.26, -3.47], "Ge31": [0.85, -3.41, 2.48], "O108": [2.37, 1.91, -3.13], "Ge39": [-0.59, -2.01, 3.88]}}, "change of HSE06's formation energy in a cell of twice the area, eV": 0.03, "higher_forms_without_the_electronic_search": {"r²SCAN": [{"eV_higher": 0.1, "net_spin_moment_mu_B": 0, "new_bonds_angstrom": {"Ge10–H216": 1.64, "Ge21–H216": 1.69}, "broken_bonds_angstrom": {"Ge10–Ge21": 3.24}}, {"eV_higher": 0.13, "net_spin_moment_mu_B": 0, "new_bonds_angstrom": {"Ge21–H216": 1.67, "Ge29–H216": 1.68}, "broken_bonds_angstrom": {"Ge21–Ge29": 3.32}}]}}, {"charge": "0", "formation_energy_eV": {"HSE06": 1.56, "HISS": 1.55, "r²SCAN": 1.44}, "in_HSE06": {"net_spin_moment_mu_B": 1, "atoms": [{"atom": "H216", "bonds_angstrom": {"Ge15": 1.693, "Ge21": 1.722}, "bond_angles_degrees": [164.8], "iao_charge": -0.06}, {"atom": "Ge15", "bonds_angstrom": {"H216": 1.693, "Ge7": 2.441, "Ge24": 2.441, "Ge6": 2.475}, "bond_angles_degrees": [99.8, 101.4, 102.1, 105.2, 107.8, 135.5], "iao_charge": -0.07, "iao_charge_in_the_clean_stack": -0.1}, {"atom": "Ge21", "bonds_angstrom": {"H216": 1.722, "Ge10": 2.4, "Ge29": 2.429, "Ge28": 2.444}, "bond_angles_degrees": [99.2, 102.5, 111.3, 113.3, 113.3, 115.3], "iao_charge": 0.03, "iao_charge_in_the_clean_stack": 0.01}], "new_bonds_angstrom": {"Ge15–H216": 1.69, "Ge21–H216": 1.72}, "broken_bonds_angstrom": {"Ge15–Ge21": 3.39}, "largest_move_of_a_host_atom_angstrom": {"within 5 Å": 0.46, "beyond": 0.12}, "hirshfeld_spins": {"Ge15": 0.26, "Ge21": 0.24, "Ge7": 0.04}, "hyperfine_couplings_MHz": [{"atom": "Ge21", "isotope": "Ge-73", "isotropic": -121.5, "principal_values": [-151.7, -106.4, -106.2]}, {"atom": "Ge15", "isotope": "Ge-73", "isotropic": -92.6, "principal_values": [-123.0, -77.9, -76.8]}, {"atom": "H216", "isotope": "H-1", "isotropic": -73.6, "principal_values": [-92.9, -92.5, -35.4]}, {"atom": "Ge19", "isotope": "Ge-73", "isotropic": -52.9, "principal_values": [-54.6, -52.3, -51.9]}], "localised_orbitals": [{"eV": 0.28, "spin": "up", "filling": 1.0, "share_on_the_near_atoms": 0.63, "largest_shares": {"Ge15": 0.18, "Ge21": 0.17, "H216": 0.12, "Ge7": 0.03}}], "included_correction_for_periodic_images_eV": 0.0, "near_atoms_angstrom": {"H216": [0.0, 0.0, 0.0], "Ge15": [1.11, -0.94, -0.87], "Ge21": [-0.78, 1.01, 1.16], "Ge10": [-2.11, 2.34, -0.33], "Ge6": [2.6, 0.85, -1.71], "Ge24": [2.28, -2.09, 0.94], "Ge7": [-0.32, -2.63, -1.88], "Ge28": [-2.08, -0.59, 2.46], "Ge29": [0.84, 2.24, 2.48], "O104": [-2.76, -0.08, -2.87], "Ge2": [-3.54, 0.92, -1.71], "Ge12": [-2.0, -3.54, -0.35], "Ge20": [-3.46, -2.02, 0.97], "O109": [-0.91, -2.27, -3.47], "Ge31": [0.83, -3.39, 2.47], "O108": [2.41, 1.88, -3.14], "Ge39": [-0.62, -1.99, 3.87]}}, "change of HSE06's formation energy in a cell of twice the area, eV": 0.11, "higher_forms_without_the_electronic_search": {"HSE06": [{"eV_higher": 0.09, "net_spin_moment_mu_B": 1, "new_bonds_angstrom": {"Ge6–H216": 1.56, "Ge7–O212": 1.93, "Ge12–Ge15": 2.69}, "broken_bonds_angstrom": {"Ge6–Ge15": 3.71, "Ge7–Ge12": 3.93}}], "r²SCAN": [{"eV_higher": 0.07, "net_spin_moment_mu_B": 1, "new_bonds_angstrom": {"Ge6–H216": 1.57, "Ge7–O212": 1.93, "Ge12–Ge15": 2.7}, "broken_bonds_angstrom": {"Ge6–Ge15": 3.67, "Ge7–Ge12": 3.91}}, {"eV_higher": 0.3, "net_spin_moment_mu_B": 1, "new_bonds_angstrom": {"Ge21–H216": 1.71, "Ge29–H216": 1.69}, "broken_bonds_angstrom": {"Ge21–Ge29": 3.39}}, {"eV_higher": 0.33, "net_spin_moment_mu_B": 1, "new_bonds_angstrom": {"Ge21–H216": 1.6}, "broken_bonds_angstrom": {"Ge21–Ge28": 3.14}}]}}, {"charge": "−1", "formation_energy_eV": {"HSE06": 0.62, "HISS": 0.8, "r²SCAN": 0.45}, "in_HSE06": {"net_spin_moment_mu_B": 0, "atoms": [{"atom": "H216", "bonds_angstrom": {"Ge6": 1.564}, "iao_charge": -0.13}, {"atom": "Ge6", "bonds_angstrom": {"H216": 1.564, "O108": 1.788, "Ge14": 2.398, "Ge15": 2.488}, "bond_angles_degrees": [95.4, 99.7, 100.1, 105.7, 116.4, 134.8], "iao_charge": 0.58, "iao_charge_in_the_clean_stack": 0.83}, {"atom": "O100", "bonds_angstrom": {"Ge3": 1.78, "Hf185": 2.022}, "bond_angles_degrees": [139.0], "iao_charge": -0.82, "iao_charge_in_the_clean_stack": -0.78}, {"atom": "O93", "bonds_angstrom": {"Ge82": 1.712, "Hf214": 2.064}, "bond_angles_degrees": [140.3], "iao_charge": -0.8, "iao_charge_in_the_clean_stack": -0.8}, {"atom": "Hf137", "bonds_angstrom": {"O172": 2.002, "O167": 2.019, "O186": 2.026, "O211": 2.04, "O115": 2.119, "O89": 2.515}, "iao_charge": 1.53, "iao_charge_in_the_clean_stack": 1.56}, {"atom": "Hf119", "bonds_angstrom": {"O192": 1.978, "O159": 2.001, "O195": 2.009, "O151": 2.029, "O204": 2.091}, "iao_charge": 1.53, "iao_charge_in_the_clean_stack": 1.56}, {"atom": "O125", "bonds_angstrom": {"Hf153": 2.108, "Hf122": 2.147, "Hf202": 2.287, "Hf166": 2.451}, "bond_angles_degrees": [88.2, 91.5, 93.6, 101.6, 137.3, 158.3], "iao_charge": -0.79, "iao_charge_in_the_clean_stack": -0.79}, {"atom": "O190", "bonds_angstrom": {"Hf177": 2.086, "Hf166": 2.094, "Hf134": 2.106}, "bond_angles_degrees": [109.7, 110.4, 132.5], "iao_charge": -0.78, "iao_charge_in_the_clean_stack": -0.81}], "new_bonds_angstrom": {"Ge6–H216": 1.56, "Hf123–O178": 2.51, "O125–Hf202": 2.29, "Hf131–O198": 2.22}, "broken_bonds_angstrom": {"Ge6–O100": 2.82, "O93–Hf137": 3.26, "Hf119–O125": 3.06, "Hf119–O190": 3.37, "Hf128–O196": 3.09, "O150–Hf202": 3.08, "O151–Hf177": 3.0, "Hf153–O198": 3.12}, "largest_move_of_a_host_atom_angstrom": {"within 5 Å": 0.79, "beyond": 0.65}, "included_correction_for_periodic_images_eV": 0.02, "near_atoms_angstrom": {"Ge15": [0.84, -0.68, -0.62], "Ge21": [-0.61, 0.71, 0.89], "H216": [0.68, 2.33, -1.18], "Ge6": [1.88, 1.39, -1.53], "Ge10": [-2.07, 2.24, -0.35], "Ge7": [-0.43, -2.52, -1.78], "Ge24": [2.22, -2.06, 0.9], "Ge28": [-2.05, -0.62, 2.38], "Ge29": [0.81, 2.15, 2.36], "O104": [-2.82, -0.12, -2.82], "Ge2": [-3.61, 0.89, -1.66], "Ge12": [-2.1, -3.58, -0.35], "Ge20": [-3.51, -2.05, 0.97], "O109": [-0.99, -2.25, -3.42], "Ge31": [0.81, -3.39, 2.45], "O108": [2.28, 1.98, -3.17], "Ge39": [-0.63, -2.0, 3.85], "Ge14": [3.76, 2.26, -0.31], "O100": [3.82, -0.34, -2.63], "Ge3": [4.81, -1.65, -1.95], "Hf185": [3.48, 0.56, -4.41], "O192": [1.99, 1.49, -7.77], "Hf153": [3.39, 3.1, -7.28], "O159": [3.18, -1.58, -8.12], "O204": [4.62, 1.14, -7.92], "Hf119": [3.01, 0.25, -8.92], "Hf134": [-3.72, -0.96, -9.39], "O195": [1.4, 0.03, -10.09], "O125": [3.84, 3.17, -9.33], "Hf166": [-5.3, 2.1, -9.39], "O167": [-3.3, 2.37, -10.23], "O151": [3.59, 1.01, -10.72], "Hf202": [2.99, 5.27, -9.6], "O190": [-5.25, 0.2, -10.26], "Hf122": [3.59, 2.87, -11.45], "O186": [-1.79, 2.01, -12.68], "Hf137": [-3.69, 2.51, -12.2], "O115": [5.67, 2.56, -11.47], "Ge82": [-3.57, 3.44, 12.28], "O172": [-3.91, 0.58, -12.7], "Hf177": [-5.63, -0.47, -12.2], "O211": [-3.78, 4.55, -12.26], "O93": [-2.36, 3.98, 13.37], "Hf214": [-2.02, 5.69, -12.81], "O89": [-4.66, 2.28, 13.24]}}, "higher_forms_without_the_electronic_search": {"r²SCAN": [{"eV_higher": 0.14, "net_spin_moment_mu_B": 0, "new_bonds_angstrom": {"Ge6–H216": 1.56}, "broken_bonds_angstrom": {"Ge6–O100": 2.76}}, {"eV_higher": 0.38, "net_spin_moment_mu_B": 0, "new_bonds_angstrom": {"Ge4–H107": 1.56, "Ge5–Hf199": 3.27, "Ge5–H216": 1.68, "Ge6–H216": 1.92, "Hf123–O178": 2.47, "O125–Hf202": 2.3, "Hf131–O198": 2.23}, "broken_bonds_angstrom": {"Ge4–Ge5": 3.96, "Ge5–H107": 2.41, "O93–Hf137": 3.27, "Hf119–O125": 3.06, "Hf119–O148": 3.23, "Hf119–O190": 3.34, "Hf128–O196": 3.05, "O150–Hf202": 3.05, "O151–Hf177": 2.99, "Hf153–O198": 3.11}}, {"eV_higher": 0.65, "net_spin_moment_mu_B": 0, "new_bonds_angstrom": {"Ge5–H216": 1.58}, "broken_bonds_angstrom": {"Ge4–Ge5": 3.38}}, {"eV_higher": 0.82, "net_spin_moment_mu_B": 0, "new_bonds_angstrom": {"Ge6–H216": 1.89, "Ge14–H216": 1.63, "Hf123–O178": 2.43, "O125–Hf202": 2.3, "Hf131–O198": 2.23}, "broken_bonds_angstrom": {"Ge6–Ge14": 2.83, "Ge6–O100": 3.44, "O93–Hf137": 3.24, "Hf119–O125": 3.05, "Hf119–O148": 3.17, "Hf119–O190": 3.29, "Hf128–O196": 3.07, "O150–Hf202": 3.04, "O151–Hf177": 2.92, "Hf153–O198": 3.1}}, {"eV_higher": 1.47, "net_spin_moment_mu_B": 0, "new_bonds_angstrom": {"Ge29–H216": 1.71}}, {"eV_higher": 1.68, "net_spin_moment_mu_B": 0, "new_bonds_angstrom": {"Ge15–H216": 1.72, "Ge21–H216": 1.69}, "broken_bonds_angstrom": {"Ge15–Ge21": 3.38}}, {"eV_higher": 1.96, "net_spin_moment_mu_B": 0, "new_bonds_angstrom": {"Ge21–H216": 1.55}, "broken_bonds_angstrom": {"Ge21–Ge29": 3.94}}]}}], "agreement_of_the_functionals": {"formation_energies_of_one_sign": "3 of 3"}, "run_times": ["r²SCAN relaxation in our DFT code, 22 runs (215 to 216 atoms): 196 to 1,442 s each on 16 vCPUs (AMD EPYC, AMD EPYC 9755, Intel Xeon, Intel Xeon 6975P-C, Intel Xeon Platinum 8488C).", "search of the defect's forms with the learned potential PET-MAD, 2 runs (216 atoms): 292 to 352 s each on 16 vCPUs (AMD EPYC).", "r²SCAN single point with a search for lower states in our DFT code, 5 runs (215 to 216 atoms): 195 to 374 s each on 32 vCPUs (AMD EPYC, AMD EPYC 9755, Intel Xeon).", "r²SCAN rough single points on the proposed forms in our DFT code, 4 runs (216 atoms): 144 to 488 s each on 16 vCPUs (AMD EPYC, Intel Xeon).", "relaxations with a learned potential, and not DFT, 6 runs (216 atoms): 7 to 15 s each on one shared H100.", "HSE06 relaxation in our DFT code (215 atoms): 27 s on one H200.", "HSE06 single point with a search for lower states in our DFT code (215 atoms): 64 s on one H200.", "HSE06 relaxation in our DFT code, 4 runs (216 atoms): 429 to 2,817 s each on 32 vCPUs (AMD EPYC, Intel Xeon).", "HSE06 single point with a search for lower states in our DFT code, 5 runs (216 atoms): 57 to 69 s each on one H100.", "HISS single point with a search for lower states in our DFT code, 3 runs (216 atoms): 75 to 87 s each on one H100.", "HISS single point with a search for lower states in our DFT code (215 atoms): 97 s on one H200.", "TASK single point with a search for lower states in our DFT code, 3 runs (216 atoms): 19 to 20 s each on one H100.", "TASK single point with a search for lower states in our DFT code (215 atoms): 187 s on 32 vCPUs (AMD EPYC).", "r²SCAN relaxation in our DFT code (215 atoms): 18 s on one H100.", "HSE06 relaxation in our DFT code, 4 runs (430 to 431 atoms): 58 to 157 s each on one H100."]}